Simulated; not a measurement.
{"formula": "C5H3NO5", "space_group": "C2/c", "property": "spin–orbit splittings at the band edges", "method": {"name": "r²SCAN with spin–orbit coupling", "program": "dft", "known_error": "In our tests on 11 semiconductors with no atom heavier than tellurium, r²SCAN's split-off energies were typically 5% under the measured ones (in Carrier and Wei, arXiv:cond-mat/0403409), while its gaps are usually too narrow, and its spin splittings have had only one test against measurement (Sakano et al., arXiv:1205.3005)."}, "notes": ["The bands, and so the gap, were made self-consistent with spin–orbit coupling, with no atom moved.", "The crystal has an inversion, which with time reversal keeps every level twofold, so no band's spins are split.", "Coordinates of k are in the reciprocal axes of the conventional cell.", "The remaining notes are on the crystal's structure and ground state.", "In a crystal of molecules, the gap in r²SCAN+rVV10 was typically 35 to 45% narrower than by G₀W₀ in our tests."], "values": {"r²SCAN_gap_without_the_coupling_eV": 2.53, "r²SCAN_gap_with_the_coupling_eV": 2.53, "valence_top_at": "zone-boundary point k = (1, 0, 0)", "conduction_bottom_at": "Γ", "valence_spin_splitting_meV": 0, "valence_spin_splitting_coefficient_α_eV_Å": 0, "conduction_spin_splitting_meV": 0, "conduction_spin_splitting_coefficient_α_eV_Å": 0}, "structure": {"cell": {"a": 21.139, "b": 5.628, "c": 10.333, "beta": 108.18}, "sites": [["C", "8f", 0.0561, 0.2263, 0.1071], ["C", "8f", 0.0995, 0.398, 0.198], ["C", "8f", 0.1259, 0.3941, 0.3372], ["C", "8f", 0.1607, 0.2916, 0.7529], ["C", "8f", 0.1661, 0.4019, 0.8738], ["H", "8f", 0.0078, 0.1473, 0.9243], ["H", "8f", 0.1177, 0.2593, 0.4043], ["H", "8f", 0.195, 0.3436, 0.9741], ["O", "8f", 0.0379, 0.2787, 0.9776], ["O", "8f", 0.0403, 0.0454, 0.157], ["O", "8f", 0.1205, 0.4076, 0.6447], ["O", "8f", 0.1773, 0.0118, 0.6078], ["O", "8f", 0.23, 0.018, 0.3252], ["N", "8f", 0.1912, 0.0825, 0.7261]], "relaxed_in": "r²SCAN+rVV10", "starting_structure": "a measured one from the Crystallography Open Database"}, "ground_state": {"method": "r²SCAN+rVV10", "program": "dft", "energy_above_hull_meV_per_atom": 466, "magnetic_order": "none"}, "notes_on_the_results": {"notes": ["Without the coupling, neither edge is a threefold level that lies clear of the other bands, so no split-off energy is given.", "The remaining notes are on the crystal's structure and ground state.", "Its volume ends 5% smaller than in the measured structure from which it began. The calculation leaves out thermal and zero-point expansion."]}, "run_times": {"this_property": ["r²SCAN single point, 2 runs (56 atoms): 12 s (16 k-points) and 21 s (80 k-points) on 16 vCPUs.", "r²SCAN single point with band energies, 2 runs (56 atoms, 16 k-points): 24 s (bands at 21 k-points) and 35 s (bands at 49 k-points) on 16 vCPUs (AMD EPYC).", "r²SCAN+SOC single point with band energies (56 atoms, 16 k-points, with a search for the band edges): 36 min on 16 vCPUs (AMD EPYC).", "Together these used 10 vCPU-hours."]}}